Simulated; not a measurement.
{"formula": "Al2O3", "space_group": "R-3c", "property": "the elastic constants, and the bulk, shear and Young's moduli", "method": {"name": "small strains, starting from the crystal as relaxed in r²SCAN", "program": "VASP 6.6.1", "run_in": "r²SCAN", "as_run": ["VASP strained the relaxed crystal, in r²SCAN."], "in_general": "The cell is strained slightly along each independent direction, its atoms are relaxed, and the elastic constants are read from the stresses, in the ground state's own method and magnetic order. The moduli are Hill's means for a dense polycrystal at 0 K. They say how a perfect crystal gives at first, and nothing of when it yields or breaks. Our DFT code, VASP or ABINIT gives the forces and stresses, and our own scripts fit the constants to them. Outside our DFT code they also relax the atoms, and they correct VASP's stress for its cutoff."}, "notes": ["VASP strained the relaxed crystal, in r²SCAN."], "structure": {"cell": {"a": 4.755, "c": 12.987}, "sites": [["Al", "12c", 0, 0, 0.1482], ["O", "18e", 0.3063, 0, 0.25]], "relaxed_in": "r²SCAN", "starting_structure": "a measured one from the Crystallography Open Database"}, "values": {"bulk_modulus_in_GPa": 259, "shear_modulus_in_GPa": 168, "Young's_modulus_in_GPa": 414}, "notes_on_the_results": {"notes": ["Elastic constants in GPa (atoms relaxed under strains of about 1%, x along a and y in the plane of a and b): C₁₁ = 506, C₁₂ = 165, C₁₃ = 121, C₃₃ = 509, C₄₄ = 153, C₁₄ = 21.2.", "A polycrystal, by Hill's mean: bulk modulus 259 GPa, shear modulus 168 GPa, Young's modulus 414 GPa, Poisson's ratio 0.23."]}, "run_times": {"this_calculation": ["The learned potential PET-OMat, finite-difference Hessian to precondition DFT's relaxation, 4 runs (10 atoms): 9 to 10 s each on 4 vCPUs (AMD EPYC), summing to 38 s.", "VASP, r²SCAN relaxation in a fixed cell for the elastic constants, 4 runs (10 atoms, 6×6×6 k-mesh, 3 steps): 2.5 to 3.4 min each on 16 vCPUs, summing to 11 min.", "Together these used 3.0 vCPU-hours."]}}